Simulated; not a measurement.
{"formula": "Rb3Sn2I5Br2", "space_group": "I4/mmm", "property": "orbital make-up of the electronic states", "method": {"name": "r²SCAN+rVV10, with Löwdin's projections of the states", "program": "our DFT code", "known_error": "In our tests on 61 crystals, our DFT code and VASP agreed within 0.05 eV on a centre and 1 point on a share nine times in ten, but another choice of orbitals often changes a share by 10 to 60% of itself, and typically moves a centre by 0.1 eV, or by 0.3 for an early metal's d and 0.7 for a metal's p."}, "notes": ["Our DFT code projects the states on free atoms' orbitals, made orthogonal by Löwdin's method, and our own script averages over energy, so counts and shares are approximate.", "A shell's centre is the mean energy of the middle 80% of its filled states, over all its element's atoms, and its marks are the means around their 10% and 90% points. Its count includes its share of the bonds, so a formally empty shell has one too.", "Energies are from the valence-band top, and states are counted down to −17 eV. A shell may have gaps between its marks, so its centre is a mean and needn't be a level. Weight in a distant band can pull a mark far out, and the centre too.", "The shares of the highest filled and the lowest empty state are means over any states that are degenerate with them. Those within 0.3 eV can differ, since a flatter band nearby can outweigh that state.", "The rest of the states lies in shells that aren't named, such as most elements' outer s, or in no orbital, as between the atoms. Most metals' empty p shells aren't projected on, so their neighbours' counts and shares take in part of that weight.", "These states are calculated without spin–orbit coupling, which would split Br 4p, I 5p, Rb 4p and Sn 5p.", "The remaining notes are on the crystal's structure and ground state.", "With spin–orbit coupling a gap in r²SCAN+rVV10 is usually too narrow, so it needn't be nearer the real one than the gap without."], "caution": "The crystal's structure or ground state is in some doubt; see the notes after the results.", "structure": {"cell": {"a": 6.156, "c": 29.173}, "sites": [["Rb", "2a", 0, 0, 0], ["Rb", "4e", 0, 0, 0.1807], ["Sn", "4e", 0, 0, 0.3909], ["I", "2b", 0, 0, 0.5], ["I", "8g", 0, 0.5, 0.1031], ["Br", "4e", 0, 0, 0.2944]], "relaxed_in": "r²SCAN+rVV10", "starting_structure": "a calculated one from the Alexandria database"}, "values": {"filled_shells": {"Rb 4p": {"electrons_per_atom": 6.0, "centre_eV": -12.0, "lower_mark_eV": -12.3, "upper_mark_eV": -11.8}, "Sn 5s": {"electrons_per_atom": 1.9, "centre_eV": -6.28, "lower_mark_eV": -9.6, "upper_mark_eV": -1.2}, "Sn 5p": {"electrons_per_atom": 1.7, "centre_eV": null, "lower_mark_eV": null, "upper_mark_eV": -2.3}, "I 5p": {"electrons_per_atom": 5.4, "centre_eV": -2.97, "lower_mark_eV": -4.7, "upper_mark_eV": -1.9}, "Br 4p": {"electrons_per_atom": 5.6, "centre_eV": -3.0, "lower_mark_eV": -4.3, "upper_mark_eV": -2.3}}, "shares_within_0.3_eV_of_the_valence_band_top_percent": {"I 5p": 38, "Sn 5s": 32, "Sn 5p": 14, "Br 4p": 12, "the rest": 5}, "shares_within_0.3_eV_of_the_conduction_band_bottom_percent": {"Sn 5p": 77, "I 5p": 5, "Br 4p": 2, "Sn 5s": 1, "the rest": 15}, "shares_of_the_highest_filled_state_percent": {"I 5p": 48, "Sn 5s": 38, "Br 4p": 11, "Sn 5p": 1, "the rest": 2}, "shares_of_the_lowest_empty_state_percent": {"Sn 5p": 81, "Br 4p": 2, "the rest": 16}}, "ground_state": {"method": "r²SCAN+rVV10", "program": "our DFT code", "energy_above_hull_meV_per_atom": 79, "magnetic_order": "none"}, "notes_on_the_results": {"notes": ["Part of Sn 5p lies far down, among the s bands, which pull its lower mark down to −13.5 eV, and can pull its centre too, which comes out at −5.21 eV, so neither is given as a value.", "The highest energy at which Rb 4p holds most of the states is −11.83 eV, and the next band begins 3.30 eV above that.", "The remaining notes are on the crystal's structure and ground state.", "At its size, the gap in r²SCAN+rVV10 is typically 20 to 40% too narrow, by our tests, and can be under half the real one."]}, "run_times": {"this_property": ["Our DFT code, r²SCAN+rVV10 single point with density of states (12 atoms, 5×5×5 k-mesh, 9×9×9 k-mesh for the density of states): 62 s on 16 vCPUs (Intel Xeon)."]}}